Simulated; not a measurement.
{"formula": "K3ErY2Se6", "space_group": "C2/m", "property": "relaxed structure and formation energy", "method": {"name": "r²SCAN+rVV10", "program": "our DFT code"}, "notes": ["A learned potential took the relaxation's first steps, and DFT finished it. No distortion of lower symmetry was looked for, except any that an order of spins or orbitals brings, so the crystal may be unstable against one.", "The hull is built from a list of measured and predicted phases of these elements, in the same method. Most of those were relaxed by a learned potential and then loosely by DFT, which in a few left the potential's cell as it was.", "A label such as K1 counts that element's sites, in the structure's order.", "The formation energy is relative to bcc K, hcp Er (taken without spin, though weak 5d moments would lower that metal by about 20 meV per atom in r²SCAN with 4f frozen), hcp Y (ferromagnetic in r²SCAN+rVV10, unlike the real metal; the moments lower that metal by about 40 meV per Y atom) and trigonal Se.", "Our list of phases has no other structure of this formula, so none was compared.", "Er is calculated as trivalent, with its 4f electrons held in the core, so their moment and levels are left out. Its PAW file is pslibrary's, regenerated with an added f projector that was set by agreement with VASP.", "Holding 4f in the core leaves false steps in formation energy from one lanthanide to the next. The energy above the hull mostly cancels these steps. A frozen 4f shell overstates the lanthanides' contraction. In our r²SCAN tests against measured cells, insulators' volumes were typically 2% too large with Pr or Nd and 1 to 2% too small with Dy to Tm, against 0.5% too large with Y, La or Lu.", "The gap in r²SCAN+rVV10 is usually too narrow, but the 4f levels that are left out, above all Pr's and Tb's, can really lie inside a wide gap, and make the real one narrower still."], "structure": {"cell": {"a": 7.208, "b": 12.486, "c": 7.925, "beta": 107.65}, "sites": [["K", "2a", 0, 0, 0], ["K", "4g", 0, 0.3328, 0], ["Er", "2d", 0, 0.5, 0.5], ["Y", "4h", 0, 0.1666, 0.5], ["Se", "4i", 0.2386, 0, 0.7075], ["Se", "8j", 0.2343, 0.3347, 0.7072]], "relaxed_in": "r²SCAN+rVV10", "before_relaxation": {"source": "a calculated one from the Alexandria database", "space_group": "C2/m", "cell": {"a": 7.282, "b": 12.614, "c": 8.057, "beta": 107.53}, "sites": [["K", "2a", 0, 0, 0], ["K", "4g", 0, 0.333, 0], ["Er", "2d", 0, 0.5, 0.5], ["Y", "4h", 0, 0.1666, 0.5], ["Se", "4i", 0.2373, 0, 0.7048], ["Se", "8j", 0.2337, 0.3345, 0.7048]]}}, "values": {"formation_energy_eV_per_atom": -2.056, "energy_above_hull_meV_per_atom": 0, "band_gap_eV": 2.28, "gap_is_direct": false, "least_direct_gap_eV": 2.78, "density_g_per_cm3": 4.57, "volume_Å3_per_atom": 28.32, "magnetic_order_without_4f_moments": "none", "dimensions_of_bonding": 3, "is_polar": false, "nearest_neighbours_Å": {"Er–Se": 2.85, "Y–Se": 2.88, "K–Se": 3.26}, "neighbours": {"K1": "6 Se (4 at 3.26 and 2 at 3.28 Å) [KSe₆ octahedron, angles 79 to 101°]", "K2": "6 Se (4 at 3.26 and 2 at 3.28 Å) [KSe₆ octahedron, angles 79 to 101°]", "Er": "6 Se at 2.85 Å [ErSe₆ octahedron]", "Y": "6 Se at 2.88 Å [YSe₆ octahedron, angles 86 to 93°]", "Se1": "1 Er at 2.85 Å, 2 Y at 2.88 Å and 3 K (2 at 3.26 and 1 at 3.28 Å)", "Se2": "1 Er at 2.85 Å, 2 Y at 2.88 Å and 3 K (2 at 3.26 and 1 at 3.28 Å)"}, "lowest_mixture_of_other_formulas": [{"formula": "KYSe2", "space_group": "R-3m", "share_of_atoms": 0.667, "formation_energy_eV_per_atom": -2.06, "structure_is_by_analogy": true}, {"formula": "KErSe2", "space_group": "R-3m", "share_of_atoms": 0.333, "formation_energy_eV_per_atom": -2.05, "structure_is_by_analogy": true}], "energy_above_that_mixture_meV_per_atom": 0}, "notes_on_the_results": {"notes": ["Through its 6 Se, Er shares edges with 6 Y. Through its 6 Se, Y shares edges with 3 Er and 3 Y. That count leaves out K.", "No moments survive from a start with parallel spins.", "The band gap is indirect, from Γ to the zone-boundary point k = (0.5, 0.5, −0.5). The least direct gap lies at a point near k = (0, 0.85, 0). Here k is in the reciprocal axes of the conventional cell."], "on_the_method": {"known_error": "On compounds with a large volume per atom in our tests, it missed measured formation enthalpies by 0.06 eV per atom and volumes by 1.7% on average. Its competing phases and elements may have used any of our builds. Put on one zero, their energies agreed within 0.13 meV per atom in nine of ten, but about one magnetic run in fifty ended in another state."}}, "run_times": {"relaxation_and_ground_state": ["The learned potential PET-OMat, first guess at the structure, which DFT may not use (12 atoms): 10 s on 4 vCPUs (AMD EPYC).", "Our DFT code, r²SCAN+rVV10 single point (12 atoms, 30 k-points, spin-polarised): 28 s on 4 vCPUs (Intel Xeon).", "Our DFT code, r²SCAN+rVV10 single point (12 atoms, 108 k-points): 12 s on 16 vCPUs (Intel Xeon).", "Our DFT code, r²SCAN+rVV10 relaxation (12 atoms, 30 k-points, 5 steps): 8 s on 16 vCPUs (Intel Xeon).", "Our DFT code, r²SCAN+rVV10 single point with band energies, 3 runs (12 atoms, 30 k-points): from 8 s (bands at 38 k-points) to 11 s (bands at 47 k-points) on 16 vCPUs (Intel Xeon), summing to 30 s.", "Together these used 16 vCPU-minutes."]}}